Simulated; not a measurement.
{"step": "ZrHF3* + H* → ZrF3* + H2*", "face": "D0₂₃-ZrAl₃(110)", "about": "Part of a network of reactions for the thermal atomic layer deposition of ZrAl3 on itself. The slab was cut from the crystal at rev-vdW-DF2's lattice (a = 4.007, c = 17.296 Å), and is 8.6 Å thick, with its lowest 57% of atoms held and Al outermost. In rev-vdW-DF2 it had the lowest surface energy of 26 endings of 5 low-index faces that aren't polar, each in its smallest cell, at chemical potentials midway between those of the film's equilibria with its two neighbouring solids. In rev-vdW-DF2's tests of this slab with Cl, CO and an adatom, a finer k-mesh than the energies' moved an energy of adsorption by up to 0.03 eV (1.9%), a wider cell (where the site was the same) by 0.01 eV (0.7%), and more held layers by 0.05 eV (3.6%), where the percentages are of those energies' mean size. The film is taken to be this form of the crystal, though it may grow in another, or be amorphous.", "method": "Plane-wave PAW DFT in our DFT code. rev-vdW-DF2 made the structures and vibrations, from starts that learned potentials proposed, and r²SCAN+rVV10, optB88-vdW and RPBE are single points on those structures. optB88-vdW is close kin to rev-vdW-DF2, so their agreement shows little, and RPBE has no dispersion, so it binds large fragments too weakly. A star marks what is adsorbed. Each fragment is alone in its cell on a clean face, where a film that grows is crowded and rough. Energies are electronic, with no zero-point energy unless they say so. The slab is Al66Zr18, with its lowest 48 atoms held, in a cell of 1.47 nm² by 27.5 Å, with a dipole correction. Its k-mesh is 2×2 shifted for structures and 3×3 shifted for energies, which are extrapolated from a Gaussian smearing of 0.2 eV. Each energy had a search for lower electronic states. rev-vdW-DF2's also tested for a magnet, and the other methods have spin only where it found one. Wavenumbers are with the slab held still, so by the reduced mass the stretch of a bond to one of its atoms is too low, by up to about half where that atom is much the lighter. Reactants and products are each at their lowest found, and apart, from runs that aren't among those timed here. For a metal complex that any cycle doses, a whole silane, H2, O2, O3 and N2O, that is only among the forms in which it lands from the gas. Atoms count as bonded within 1.22 times the sum of their covalent radii plus 0.1 Å, and hollows of different stacking aren't told apart.", "search": "The learned potential PET-MAD began 18 scans and 40 guesses with the bonds half made, and refined the lowest, which it also tried at 24 other places. Another learned potential climbed from 32 copies of the lowest tops. DFT tried 3 of the lowest paths, and a lower one may exist. Moves between sites and conformers are taken to be faster than the step. One calculator jumped between all these structures, which is the likely cause of any warning on its trajectory's energy.", "known_errors": ["Against 15 barriers of small molecules on Ru, Rh, Ir and NiAl, derived from measurements (three are those of functionals that match molecular beams, one of them RPBE), the mean absolute error was 0.41 eV (46% of the mean size) in rev-vdW-DF2, 0.50 (55%) in r²SCAN+rVV10, 0.35 (39%) in optB88-vdW and 0.16 (18%) in RPBE. On average rev-vdW-DF2 put the 7 from the gas 0.56 eV (77%) too low, the 5 splittings on the surface 0.29 eV (31%) too low and the 3 recombinations 0.28 eV (22%) too high. In rev-vdW-DF2, 29 differences between them of over 0.2 eV (0.87 on average) were 58% off, and 86% had the right sign. So rev-vdW-DF2 missed our pass mark (0.2 eV and 25%, with differences under 50% off and 85% right in sign). RPBE met it. Trends between faces are barely tested. No measured case had a halogen, a precursor or a large ligand, or was on Mo or a silicide.", "In all 26 whole reactions that were checked against tabulated enthalpies (of metal halides, carbonyls and RuO₄), all four methods put the way from the gaseous precursor to the film too far uphill, by a mean 1.6 to 1.9 eV a molecule (47% to 57% of the mean size). Their spread doesn't show this error, and how it's shared among the steps is unknown.", "A random 162 steps were searched again on PET-MAD alone, about three times as hard and from another seed. In rev-vdW-DF2 its top was over 0.1 eV lower (about 14% of a typical barrier) in 24, and that much higher in 11. Only 10 of the lower ones were converged saddles that lead to the products, and those were at most 0.5 eV lower.", "As a test of the program alone, VASP made r²SCAN+rVV10 single points on the same structures for 1099 steps of smaller fragments without spin. Its barriers differed from our DFT code's by a mean 0.004 eV (0.6% of their mean size), and by at most 0.03."], "outcome": "The top is a saddle that was converged on DFT's forces, with a negative curvature along its mode. DFT relaxations from its two sides gave the structures before and after it. Those could stop at 0.05 eV/Å, so either may be a shelf and no true minimum. The saddle's mode hardly changes the reacting Zr–H or H–H distance, so it's mainly another motion, such as a turn, a slide or an approach to the slab.", "top_above_the_reactants_eV": {"rev-vdW-DF2": 1.35, "r²SCAN+rVV10": 1.47, "optB88-vdW": 1.38, "RPBE": 1.17, "range": "0.30 eV, 22% of their mean size (0.12 eV without RPBE)"}, "reaction_energy_eV": {"rev-vdW-DF2": 1.05, "r²SCAN+rVV10": 1.17, "optB88-vdW": 1.06, "RPBE": 0.73, "range": "0.44 eV, 44% of their mean size (0.12 eV without RPBE)", "signs": "agree"}, "rates": {"about": "By transition-state theory, at kT/h over the highest in free energy of the top and the two sides, with no tunnelling, diffusion or count of equivalent paths. Where two fragments meet, a constant is per site, and is to be multiplied by both coverages. The adsorbate's atoms vibrate harmonically on a rigid slab, with imaginary modes and those under 50 cm⁻¹ raised to that, which understates the entropy of what is loosely bound.", "°C": [200, 300, 400], "forward": {"rev-vdW-DF2_zero_point_change_to_the_top_eV": -0.01, "rev-vdW-DF2_prefactor_over_the_top_at_300_°C_per_s": "2.9e+14", "log10_rate_constant_per_s": {"rev-vdW-DF2": [-0.1, 2.6, 4.5], "r²SCAN+rVV10": [-1.3, 1.6, 3.6], "optB88-vdW": [-0.3, 2.4, 4.3], "RPBE": [1.8, 4.2, 5.8], "range": [3.1, 2.6, 2.2], "range_without_RPBE": [1.2, 1.0, 0.9]}}, "backward": {"rev-vdW-DF2_zero_point_change_to_the_top_eV": 0.04, "rev-vdW-DF2_prefactor_over_the_top_at_300_°C_per_s": "5.8e+10", "log10_rate_constant_per_s": {"rev-vdW-DF2": [7.2, 7.7, 8.1], "r²SCAN+rVV10": [7.2, 7.8, 8.2], "optB88-vdW": [7.0, 7.6, 8.0], "RPBE": [5.7, 6.5, 7.1], "range": [1.5, 1.3, 1.1], "range_without_RPBE": [0.2, 0.2, 0.2]}}}, "in_rev-vdW-DF2": {"apart": {"ZrHF3*": "Zr to 4 Al and 1 Zr; F to 1 Al (×3); H to 1 Al", "H*": "H to 2 Al", "ZrF3*": "Zr to 5 Al; F to 1 Al (×2)", "H2*": "no bond to the slab"}, "along_the_path": {"before": {"eV_against_the_top_on_the_structures_mesh": -0.55, "parting_Zr1–H5_Å": 2.0, "forming_H5–H6_Å": 2.06, "bonded": "Zr to 5 Al; F to 1 Al (×3); H to 1 Al"}, "top": {"eV_against_the_top_on_the_structures_mesh": 0.0, "parting_Zr1–H5_Å": 2.47, "forming_H5–H6_Å": 0.77, "bonded": "Zr to 5 Al; F to 1 Al (×3)"}, "after": {"eV_against_the_top_on_the_structures_mesh": -0.27, "parting_Zr1–H5_Å": 3.4, "forming_H5–H6_Å": 0.75, "bonded": "Zr to 5 Al; F to 1 Al (×2)"}}, "at_the_top": {"bonds_to_the_slab_Å": {"Zr1–Al(s)": [2.75, 2.84, 2.89, 3.03, 3.09], "F2–Al(s)": [1.87], "F3–Al(s)": [1.89], "F4–Al(s)": [2.37]}, "own_bonds_Å": {"Zr1–F2": 2.15, "Zr1–F3": 2.12, "Zr1–F4": 2.02, "H5–H6": 0.77}, "bader_charge_e": -0.89, "bader_charges_e": {"Zr1": 1.65, "F2": -0.89, "F3": -0.87, "F4": -0.77, "H5": -0.01, "H6": 0.0}, "work_function_eV": {"clean": 4.21, "with_it": 4.19}, "largest_move_of_a_slab_atom_Å": 0.33, "wavenumbers_cm-1": "128i 53 92 101 115 143 150 177 217 274 294 305 351 385 420 479 684 4046", "structure_Å": "Zr1 0.00 0.00 1.31; F2 0.32 -2.11 1.62; F3 0.01 2.05 1.86; F4 -1.80 -0.14 2.24; H5 1.59 -0.08 3.20; H6 0.98 0.06 3.65; Al(s) 0.08 0.00 -1.44; Al(s) -2.50 0.46 0.05; Al(s) -0.44 2.58 0.10; Al(s) 0.63 -2.57 -0.16; Al(s) 2.65 -0.49 -0.21"}}, "run_times": ["a search for a fragment's poses with the learned potential PET-MAD (89 atoms): 872 s on 16 vCPUs (Intel Xeon).", "a search for a step's saddles with the learned potential PET-MAD (90 atoms): 2,007 s on 16 vCPUs (Intel Xeon).", "rev-vdW-DF2 search for a saddle and its ends in our DFT code, with the learned potential PET-MAD choosing the steps, 2 runs (90 atoms): 742 to 2,707 s each on 16 vCPUs (AMD EPYC, Intel Xeon).", "rev-vdW-DF2 relaxation of a slab in our DFT code (84 atoms): 34 s on 16 vCPUs (Intel Xeon).", "rev-vdW-DF2 single point on a slab in our DFT code, with a search for lower electronic states, 3 runs (84 to 90 atoms): 20 to 343 s each on 16 vCPUs (AMD EPYC, Intel Xeon).", "r²SCAN+rVV10 single point on a slab in our DFT code, with a search for lower electronic states, 2 runs (84 to 90 atoms): 112 to 156 s each on 16 vCPUs (AMD EPYC, Intel Xeon).", "optB88-vdW single point on a slab in our DFT code, with a search for lower electronic states, 2 runs (84 to 90 atoms): 57 to 71 s each on 16 vCPUs (AMD EPYC, Intel Xeon).", "RPBE single point on a slab in our DFT code, with a search for lower electronic states, 2 runs (84 to 90 atoms): 30 to 88 s each on 16 vCPUs (AMD EPYC, Intel Xeon).", "searches for saddles and their ends with a learned potential, and not DFT (90 atoms): 11 s on one shared H100.", "rev-vdW-DF2 force constants of an adsorbate by finite differences in our DFT code (90 atoms): 435 s on 16 vCPUs (AMD EPYC)."]}